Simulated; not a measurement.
{"title": "A matched pair for the selective deposition of Mo: MoCl₅, with pyrrole as the inhibitor, on Mo(110) and on SiO₂", "precursor": "MoCl₅ [molybdenum pentachloride]", "inhibitor": "pyrrole", "co-reactant": "H₂ [hydrogen]", "series": ["Selective deposition: MoCl₅ [molybdenum pentachloride], after each inhibitor, on two surfaces. The first is bare Mo(110), and the second is amorphous SiO₂ with 4.1 OH per nm²"], "method": "Plane-wave PAW DFT, on periodic slabs. Learned potentials quenched any glass and proposed the poses and paths, and r²SCAN+rVV10 refined the lowest, so it gives the structures, bond lengths and charges. The other functionals' energies are single points on those structures, with hybrids only where the slab has a gap. A lower pose or path may exist, and only a few sorts of first reaction were searched. On a layer those were up to three sorts at what is left of the surface, and one attack on the inhibitor.", "known_errors": "Such calculations failed our test of whether they predict a measured selectivity. A kinetic rule, which we fixed beforehand, turned their energies into a call of growth on one surface, on the other, or with no selectivity. It was right for 22 of 50 published cases (44%), where always saying “no selectivity” is right for 25. Of the 25 selective cases it got 6 and had 3 backwards, and it called 9 of the other 25 selective. Where all the functionals agreed it was right for 19 of 38. On 24 further cases it got 11, as does that same guess. This tests the slabs, the energies and that rule together, and says nothing of any one energy's accuracy. The simpler comparisons of rates that are given here weren't tested themselves, and neither they nor the methods' agreement should be read as a forecast of whether or where a film grows. Each surface is one small, ideal patch, which is taken to stay as it is. A rate is that of the most reactive site that was found, however scarce, so a face with few such sites can seem as reactive as one with many. Steps, grain boundaries, dirt, later reactions, the precursor's decomposition in the gas and the growth of nuclei are left out, so a ratio of first steps' rates isn't a film's selectivity. This method's transition states missed our check against measurements: r²SCAN+rVV10 put 18 of 19, mostly of small molecules on silicon and metals, lower against the gas than experiments do, and was off by 0.38 eV on average (76% of their mean size, or 3.7 decades in a rate at 250 °C), and rev-vdW-DF2 by 0.30 eV (59%). A second check judged r²SCAN+rVV10's mean errors by pass marks that we fixed beforehand. Its measurements are mostly of small molecules, and its desorptions mostly of weakly bound ones, near 200 K. The 55 free-energy barriers to desorption from metals were 22% off, mostly too high, which passes, but is no better than guessing one value for all (rev-vdW-DF2 was 30% off, mostly too low, and misses). Without Au and Ag r²SCAN+rVV10's error is 32%, which would miss. The 31 on bare oxides and graphite were 18% off, which passes (rev-vdW-DF2 was 29% off, and misses). The 20 prefactors of desorption were 1.5 decades off, mostly too high, which only just passes, but is no better than guessing one value for all. The 16 free-energy barriers to a first reaction on metals were 26% off, mostly too low, which misses (rev-vdW-DF2 was 26% off, mostly too low, and misses). The 14 free-energy barriers to a layer's decomposition on metals were 51% off, mostly too high, which misses, and is no better than guessing one value for all (rev-vdW-DF2 was 50% off, and misses). The worst was four times too high, in a perfect layer that left its fragments no free site, and 3 more layers gave no value. The 10 chances that a precursor reacts at a collision were 4.2 decades off, too high in 8, which misses, and is no better than guessing one value for all (rev-vdW-DF2 was 4.0 decades off, too high in 8, and misses). About half of those references are our estimates from the dose that saturates a face, whereas the calculation is for its best site. The 12 chances that H₂ or CH₄ reacts at a collision with a metal were 1.6 decades off, too high in 12, which passes (rev-vdW-DF2 was 1.0 decades off, too high in 10, and passes). The 43 full layers' densities were 27% off, which misses. On metals the outcome was right for 42 of 43 molecules that react on heating, and 18 of 27 that leave whole, which misses. Another 5 of its slowest cases hadn't ended. No rate was checked for a precursor of Mo, Ru or Hf, on a native oxide, or for any precursor on a layer. The SiO₂ slab isn't in its lowest form. The values here count from the slab as it was prepared, unless they say otherwise.", "definitions": "Energies are electronic ones, in eV, with no zero-point term. A binding energy, a top and a reaction energy count from the surface and the molecule apart, and are negative where they lie lower. A reaction's top is its highest saddle, or what stands in for one, and its products may lie higher still. Its barrier is that top above the whole molecule's bound state, as it's given. No barrier was searched between that state and the gas or a path's start, so the desorption barrier is taken as the binding's size. A reaction's values are those of the site where its path was followed, and its product may lie lower at another. A table of the fastest reaction's rates takes each method's own fastest at each temperature. But on a layer each reaction's way in from the gas was followed too, and gives the top where it's the harder step. A layer's loss counts from the intact layer, with any co-reactant apart. It's that of one of the better-held molecules, so a weaker one may go sooner, and the last ones later. A method that has no value for it is given r²SCAN+rVV10's in the fates. Those and the uptakes are a freshly dosed layer's, before any co-reactant. A star marks what is bound to the surface, and ·H a molecule or ligand that has taken up a hydrogen.", "rates": {"about": "Rates are by transition-state theory, from each named method's energies on r²SCAN+rVV10's structures, with a value for each temperature. The spread is the range of the methods' logarithms. rev-vdW-DF2 and optB88-vdW are close kin, so their agreement shows little. Gases are ideal, with their translation, rigid rotation, symmetry number and spin. Calculated vibrations are r²SCAN+rVV10's harmonic ones, of the whole molecule and of the surface's light atoms that it engages. A small imaginary one counts as real, and any under 50 cm⁻¹ is raised to that. Vibrations from the clean face are r²SCAN+rVV10's harmonic ones for the same sort of state without the inhibitor, so they leave out any entropy that crowding takes. Estimated vibrations come from a rule of ours, which turns a gas's rigid motions into soft vibrations and is fitted to calculated ones, so their prefactors are only typical ones. On 919 calculated states, most of them outside that fit, it misses the free energy's thermal part by 12% on average (about 13-fold in a rate at 280 °C), and by far more with bulky ligands, so it's shifted to match a like calculated state where there is one. Every site is taken to cover 0.2 nm², to match the calculated one, to ignore its neighbours and to trap each molecule that strikes it while it's empty. Desorption follows from that by detailed balance. “At once” marks a constant over kT/h, about 10¹³ s⁻¹, where this theory fails and no spread is given. A reaction's rate is how fast an unreacted site is converted for good, if that were its only reaction. A product can fall back until its by-product leaves, or until a further step uses it up, which is assumed to take a second. Only the time that a site spends unreacted is counted, so a rate can exceed that step's. A reaction with no barrier, whose product lies below the bound molecule, is taken straight from the gas, with no wait as that molecule, so its rate is an upper limit. A layer's group that leaves as a molecule counts as lost only once it's in the gas. An H atom that splits off an arriving molecule on a metal is assumed not to return. The rate includes the wait for a molecule, so it can't exceed the collisions, and methods that all reach that limit may still differ on the barrier. Tunnelling, other conformers and a weakly bound molecule's free gliding are left out, so the spread isn't the whole error. These are single steps on an ideal face, and not rates of growth.", "celsius": [250, 400, 550], "pressures_Pa": {"precursor": 10, "inhibitor": 100, "co-reactant": 100}}, "surfaces": {"Mo(110)": {"is": "bare Mo(110)", "work_function_eV": {"r²SCAN+rVV10": 4.74}}, "SiO₂": {"is": "amorphous SiO₂ with 4.1 OH per nm²", "note": "This is one patch of 1.5 nm² of one glass, whose sites differ from each other and from other patches'. It has strained small rings, and hollows about 5 Å deep.", "slab's_band_edges_from_the_vacuum_eV": {"r²SCAN+rVV10": {"highest_filled": -8.15, "lowest_empty": -1.93}, "HSE06-D3(BJ)": {"highest_filled": -9.09, "lowest_empty": -1.75}}}}, "precursor_on_the_clean_surfaces": {"Mo(110)": {"cell": "1.12 nm², 64 atoms before the gas, 3×3 k-points and 510 eV", "doubts": ["Some of these results are doubtful; see the notes after them."], "whole_molecule": {"held_by": "4 bonds between its Mo and the face's Mo and 8 bonds between its Cl and the face's Mo", "shortest_distances_Å": {"its Mo to the face's Mo": 2.58, "its Cl to the face's Mo": 2.41}, "its_most_stretched_bond": "Mo–Cl, by 16%", "bader_charge_of_the_bound_molecule_e": -1.8, "binding_energy_eV": {"r²SCAN+rVV10": -6.78, "rev-vdW-DF2": -6.31, "optB88-vdW": -6.23, "spread": "0.55 eV (8%)"}, "vibrations": "calculated", "desorption": {"log10_prefactor_per_second_at_400_C": 17.4, "log10_rate_constant_per_second": {"r²SCAN+rVV10": [-46.6, -32.3, -23.3], "rev-vdW-DF2": [-42.0, -28.8, -20.4], "optB88-vdW": [-41.3, -28.2, -19.9], "spread": [5.3, 4.1, 3.4]}}}, "fastest_reaction_by_r²SCAN+rVV10_at_400_C": {"equation": "MoCl₅ → MoCl₄* + Cl*", "doubts": ["Some of these results are doubtful; see the notes after them."], "sort": "scission of its Mo–Cl bond", "bader_charge_of_the_gas's_atoms_at_its_end_e": -2.19, "reaction_energy_eV": {"r²SCAN+rVV10": -7.56, "rev-vdW-DF2": -6.98, "optB88-vdW": -6.85, "spread": "0.71 eV (9%)"}, "vibrations": "calculated", "notes_on_the_results": {"doubts": ["No barrier was found on the path to its product, so its rate is an upper limit."]}}, "notes_on_the_results": {"doubts": ["The search for poses also met a reacted state (MoCl₅ → MoCl₃* + Cl* + Cl*) at about -7.7 eV in r²SCAN+rVV10, below the bound molecule and every product on the surface that is given. No path to it is given, so the molecule may be held more firmly than these values and rates suggest."]}}, "SiO₂": {"whole_molecule": {"held_by": "1 bond between its Mo and the face's O and 1 hydrogen bond between its Cl and the face's H", "shortest_distances_Å": {"its Mo to the face's O": 2.28, "its Cl to the face's H": 2.11}, "bader_charge_of_the_bound_molecule_e": -0.04, "binding_energy_eV": {"r²SCAN+rVV10": -1.08, "rev-vdW-DF2": -0.9, "optB88-vdW": -1.18, "HSE06-D3(BJ)": -1.15, "spread": "0.28 eV (26%)"}, "vibrations": "calculated", "desorption": {"log10_prefactor_per_second_at_400_C": 17.6, "log10_rate_constant_per_second": {"r²SCAN+rVV10": [8.3, 10.4, 11.7], "rev-vdW-DF2": [10.0, 11.7, 12.8], "optB88-vdW": [7.4, 9.7, 11.1], "HSE06-D3(BJ)": [7.6, 9.9, 11.3], "spread": [2.6, 2.0, 1.7]}}}, "fastest_reaction_by_r²SCAN+rVV10_at_400_C": {"equation": "O–H* + MoCl₅ → O–MoCl₄* + HCl", "doubts": ["Some of these results are doubtful; see the notes after them."], "sort": "exchange of its Cl with the face's O–H", "lengths_at_its_top_Å": {"O–H, parting": 1.83, "H–Cl, forming": 1.31, "Mo–O, forming": 1.96}, "reaction_energy_with_the_by_product_in_the_gas_eV": {"r²SCAN+rVV10": -0.2, "rev-vdW-DF2": -0.15, "optB88-vdW": -0.4, "HSE06-D3(BJ)": -0.35, "spread": "0.25 eV (125%)"}, "the_same_with_the_product_settled_to_a_lower_form_which_the_rates_do_not_use_eV": {"r²SCAN+rVV10": -0.67, "rev-vdW-DF2": -0.5, "optB88-vdW": -0.65, "HSE06-D3(BJ)": -0.72, "spread": "0.22 eV (33%)"}, "desorption_barrier_of_the_by_product_eV": {"r²SCAN+rVV10": 0.34, "rev-vdW-DF2": 0.31, "optB88-vdW": 0.4, "HSE06-D3(BJ)": 0.37, "spread": "0.09 eV (26%)"}, "vibrations": "calculated", "log10_prefactor_per_second_at_400_C": 13.3, "notes_on_the_results": {"doubts": ["Another proposed path, which might be lower, came to nothing in DFT."]}}, "other_reactions": [{"equation": "MoCl₅ → MoCl₄* + Cl*", "no_result": "DFT followed it, but its top, its product or its rate was unsound, so its values are left out. As calculated it wasn't clearly faster than those that are given, though it might be."}]}}, "inhibitor_on_the_clean_surfaces": {"Mo(110)": {"cell": "1.12 nm², 64 atoms before the gas, 3×3 k-points and 510 eV", "whole_molecule": {"held_by": "6 bonds between its C and the face's Mo and 1 bond between its N and the face's Mo", "shortest_distances_Å": {"its C to the face's Mo": 2.2, "its N to the face's Mo": 2.2}, "its_most_stretched_bond": "C–C, by 8%", "bader_charge_of_the_bound_molecule_e": -1.02, "binding_energy_eV": {"r²SCAN+rVV10": -2.5, "rev-vdW-DF2": -2.25, "optB88-vdW": -2.12, "spread": "0.38 eV (15%)"}, "vibrations": "calculated", "desorption": {"log10_prefactor_per_second_at_400_C": 18.1, "log10_rate_constant_per_second": {"r²SCAN+rVV10": [-5.5, -0.2, 3.1], "rev-vdW-DF2": [-3.2, 1.6, 4.6], "optB88-vdW": [-1.9, 2.6, 5.4], "spread": [3.6, 2.8, 2.3]}}}, "fastest_reaction_by_r²SCAN+rVV10_at_400_C": {"equation": "pyrrole → C₄H₄N* + H*, by C–H scission", "doubts": ["Some of these results are doubtful; see the notes after them."], "sort": "scission of one of its C–H bonds", "lengths_at_its_top_Å": {"C–H, parting": 1.57}, "bader_charge_of_the_gas's_atoms_at_its_end_e": -1.52, "reaction_energy_eV": {"r²SCAN+rVV10": -2.74, "rev-vdW-DF2": -2.44, "optB88-vdW": -2.29, "spread": "0.45 eV (16%)"}, "vibrations": "calculated", "log10_prefactor_per_second_at_400_C": 13.7, "notes_on_the_results": {"doubts": ["By r²SCAN+rVV10 at 400 °C its H could return within a second, so its rate holds only if that H is carried off."]}}, "other_reactions": [{"equation": "pyrrole → NC₄H₄* + H*, by N–H scission", "doubts": ["Some of these results are doubtful; see the notes after them."], "r²SCAN+rVV10": {"reaction_energy_eV": -2.99}, "notes_on_the_results": {"doubts": ["Its reaction energy is that of a lower form of the product, to which no way was calculated."]}}]}, "SiO₂": {"whole_molecule": {"held_by": "1 hydrogen bond between its H and the face's O", "shortest_distances_Å": {"its H to the face's O": 1.99}, "bader_charge_of_the_bound_molecule_e": 0.05, "binding_energy_eV": {"r²SCAN+rVV10": -0.9, "rev-vdW-DF2": -0.86, "optB88-vdW": -1.03, "HSE06-D3(BJ)": -0.96, "ωB97M-V": -0.9, "spread": "0.17 eV (19%)"}, "vibrations": "calculated", "desorption": {"log10_prefactor_per_second_at_400_C": 16.0, "log10_rate_constant_per_second": {"r²SCAN+rVV10": [8.6, 10.3, 11.3], "rev-vdW-DF2": [9.0, 10.6, 11.5], "optB88-vdW": [7.4, 9.3, 10.5], "HSE06-D3(BJ)": [8.0, 9.8, 10.9], "ωB97M-V": [8.7, 10.3, 11.3], "spread": [1.6, 1.3, 1.0]}}}, "fastest_reaction_by_r²SCAN+rVV10_at_400_C": {"equation": "OH* + pyrrole → NC₄H₄* + H₂O", "doubts": ["Its top is the highest structure on the lowest way through all that DFT's search calculated, and may be no true saddle.", "Some of these results are doubtful; see the notes after them."], "sort": "condensation of its N–H with the face's O–H group", "lengths_at_its_top_Å": {"N–H, parting": 1.44, "Si–O, parting": 1.74, "H–O, forming": 1.1, "Si–N, forming": 2.23}, "vibrations": "calculated", "log10_prefactor_per_second_at_400_C": 11.7, "notes_on_the_results": {"doubts": ["An approximate top stands in for its transition state, so its rate is rough."]}}, "other_reactions": [{"equation": "pyrrole → NC₄H₄* + H*, by N–H scission, opening one of the face's Si–O bonds", "r²SCAN+rVV10": {"reaction_energy_eV": -0.05}, "notes_on_the_results": {"doubts": ["At 400 °C its product mostly falls back."]}}]}}, "inhibitor_layers": {"Mo(110)": {"form": "a layer of C₄H₄N from pyrrole, held by N–Mo and C–Mo bonds (pyrrole → C₄H₄N* + ½ H₂)", "molecules_in_the_cell": 7, "molecules_per_nm2": 4.6, "height_Å": 3.9, "bonds_to_the_face": {"C–Mo": {"for_each_molecule": 3.6, "mean_Å": 2.42}, "N–Mo": {"for_each_molecule": 1.9, "mean_Å": 2.28}}, "share_of_the_face_hidden_from_above": 0.98, "widest_opening_from_above_Å": 0.7, "widest_opening_with_one_missing_Å": 1.6, "energy_of_adding_the_first_eV": {"r²SCAN+rVV10": -2.15, "rev-vdW-DF2": -1.95, "optB88-vdW": -1.84, "spread": "0.31 eV (14%)"}, "notes_on_the_results": {"doubts": ["At 200 °C, with the inhibitor at 100 Pa and what it gives off at 0.1 Pa, this layer's free energy is about 0.4 eV a cell above that of a layer of 6 molecules, by r²SCAN+rVV10 and a lone molecule's thermal terms. So it would fill only with more of the inhibitor, or less of that gas."]}}, "SiO₂": {"form": "a layer of C₄H₄N from pyrrole, held by N–Si bonds, in place of some of the face's OH (pyrrole + OH* → C₄H₄N* + H₂O)", "molecules_in_the_cell": 4, "molecules_per_nm2": 2.8, "height_Å": 2.8, "bonds_to_the_face": {"N–Si": {"for_each_molecule": 1.0, "mean_Å": 1.72}}, "share_of_the_face_hidden_from_above": 0.57, "widest_opening_from_above_Å": 4.4, "widest_opening_with_one_missing_Å": 6.9, "face's_protons_left_in_the_cell": {"O–H": 2}, "energy_of_adding_the_first_eV": {"r²SCAN+rVV10": 0.33, "rev-vdW-DF2": 0.31, "HSE06-D3(BJ)": 0.24, "ωB97M-V": 0.29}, "notes_on_the_results": {"doubts": ["By r²SCAN+rVV10 this form wouldn't be taken up in 100 s at 100 Pa and then stay for a second, between 100 and 300 °C, so the layer may not form.", "At 200 °C, with the inhibitor at 100 Pa and what it gives off at 0.1 Pa, this layer's free energy is about 1.1 eV a cell above that of the clean face, by r²SCAN+rVV10 and a lone molecule's thermal terms. So it would fill only with more of the inhibitor, or less of that gas."]}}}, "precursor_on_a_full_layer": {"Mo(110)": {"cell": "1.54 nm², with 151 atoms in the slab and its layer, 2×2 k-points and a cutoff of 510 eV", "doubts": ["Some of these results are doubtful; see the notes after them."], "whole_molecule": {"held_by": "the charge that it has traded with the surface, with no bond or hydrogen bond, going by distances", "shortest_distances_Å": {"its Cl to an inhibitor's H": 2.58}, "height_of_its_Mo_above_the_undisturbed_layer's_highest_heavy_atom_Å": 1.1, "bader_charge_of_the_bound_molecule_e": -0.88, "binding_energy_eV": {"r²SCAN+rVV10": -2.31, "rev-vdW-DF2": -1.85, "optB88-vdW": -2.09, "spread": "0.46 eV (20%)"}, "vibrations": "estimated", "desorption": {"log10_prefactor_per_second_at_400_C": 16.8, "log10_rate_constant_per_second": {"r²SCAN+rVV10": [-4.0, 0.6, 3.6], "rev-vdW-DF2": [0.4, 4.1, 6.4], "optB88-vdW": [-1.9, 2.3, 4.9], "spread": [4.4, 3.5, 2.8]}}}, "note_on_the_rates": "They take the molecule to wait as the bound ion, whose coverage isn't known. An empty site's rate, which is an upper limit, has a log10 of 3.1 at 400 °C in r²SCAN+rVV10.", "other_reactions": [{"equation": "[C₄H₄N]* + MoCl₅ → Cl* + [C₄H₄N]MoCl₄*, where the inhibitor's group is in square brackets", "doubts": ["Some of these results are doubtful; see the notes after them."], "r²SCAN+rVV10": {"reaction_energy_eV": -1.75}, "notes_on_the_results": {"doubts": ["At 400 °C its product mostly falls back.", "Its saddle wasn't followed down to the reactants and the products."]}}], "notes_on_the_results": {"doubts": ["The bound precursor is partly or wholly an ion, with no bond to the face or the layer. Such ions repel, so this binding holds only for about one to a cell, and doesn't show that they would fill the sites. No hybrid checked that transfer of charge, which semilocal functionals tend to overstate."]}}, "SiO₂": "It wasn't calculated, since this layer isn't shown to stay at any of these temperatures, by any of the methods."}, "precursor_on_a_layer_with_one_molecule_missing": {"Mo(110)": {"cell": "1.54 nm², with 142 atoms in the slab and its layer, 2×2 k-points and a cutoff of 510 eV", "doubts": ["Some of these results are doubtful; see the notes after them."], "not_searched": ["No further reaction was searched, since in the learned potential the precursor reacts freely with the face itself."], "whole_molecule": {"held_by": "bonding of its Cl to the face's Mo and bonding of its Mo to an inhibitor's N", "shortest_distances_Å": {"its Cl to the face's Mo": 2.43, "its Mo to an inhibitor's N": 2.17}, "height_of_its_Mo_above_the_undisturbed_layer's_highest_heavy_atom_Å": -0.5, "bader_charge_of_the_bound_molecule_e": -1.18, "binding_energy_eV": {"r²SCAN+rVV10": -3.67, "rev-vdW-DF2": -2.95, "optB88-vdW": -3.08, "spread": "0.72 eV (20%)"}, "vibrations": "estimated", "desorption": {"log10_prefactor_per_second_at_400_C": 18.1, "log10_rate_constant_per_second": {"r²SCAN+rVV10": [-16.0, -8.4, -3.6], "rev-vdW-DF2": [-9.1, -3.0, 0.8], "optB88-vdW": [-10.3, -3.9, 0.1], "spread": [6.9, 5.4, 4.4]}}}, "fastest_reaction_by_r²SCAN+rVV10_at_400_C": {"equation": "MoCl₅ → MoCl₄* + Cl*", "doubts": ["Some of these results are doubtful; see the notes after them."], "sort": "scission of its Mo–Cl bond", "reaction_energy_eV": {"r²SCAN+rVV10": -3.57, "rev-vdW-DF2": -2.88, "optB88-vdW": -3.18, "spread": "0.69 eV (19%)"}, "vibrations": "from the clean face and estimated", "notes_on_the_results": {"doubts": ["No barrier was found on the path to its product. By r²SCAN+rVV10 at 400 °C its product mostly falls back, so its rate rests on the assumed further step, and would be higher if that is quicker, as when its parts move apart on the metal or one of them desorbs.", "That nothing hinders its way from the gas is the learned potential's finding alone.", "The search moved inhibitors by up to 2.4 Å across the face, and the energies include that. No barrier to those moves was calculated, so the layer may block more than this shows.", "Other bonds changed too, or an inhibitor was pushed up, and the energies include that."]}}, "other_reactions": [{"equation": "MoCl₅ → its products* (Mo–Cl parted)", "doubts": ["Some of these results are doubtful; see the notes after them."], "r²SCAN+rVV10": {"reaction_energy_eV": -2.72}, "notes_on_the_results": {"doubts": ["No barrier was found.", "At 400 °C its product mostly falls back.", "That nothing hinders its way from the gas is the learned potential's finding alone.", "Its product has a MoCl₄ with no bond to the face or the layer. Whether that would stay wasn't calculated.", "The search moved inhibitors by up to 2.1 Å across the face, and the energies include that. No barrier to those moves was calculated, so the layer may block more than this shows."]}}], "notes_on_the_results": {"doubts": ["The search moved inhibitors by up to 1.7 Å across the face, and the energies include that. No barrier to those moves was calculated, so the layer may block more than this shows."]}}, "SiO₂": "It wasn't calculated, since this layer isn't shown to stay at any of these temperatures, by any of the methods."}, "comparison": {"about": "These are calculated steps on ideal slabs, and no forecast of whether or where a film grows, even where the methods agree. A rule that we built on such steps called 22 of 50 published cases of selective deposition rightly (44%), where always saying “no selectivity” gets 25. What follows comes from the same states as the rates above. The precursor's uptake is how often an empty site gains it for at least a second. Where the bound molecule stays that long, every collision is assumed to count, less any that a calculated saddle before that state turns back. Otherwise it's the collisions times the chance of its likeliest reaction that leaves its central atom there. It has a range where a product can fall back or carry that atom off, or where the whole molecule, if it ignored its neighbours, would fill most sites but leaves within a second, as the further step that uses that state up takes a second or no time. Where r²SCAN+rVV10 has a by-product leave within that second, its calculated exit is the further step, and gives no range. By our own criterion the inhibitor stays where a lone molecule takes the layer's form within 100 s at 100 Pa, and then can't return to the gas within a second. A form that loses an H to a metal, or an acidic one to a bare metallic nitride's N or a metal's adsorbed O (whose hop to the metal is assumed), stays instead unless it's over 0.2 eV uphill in free energy, with that H adsorbed or gone as H₂ at 0.1 Pa, and always where we lack the H's energy. The layer is then taken to be complete, unless heat removes one of its molecules, or takes one over the top of a scission on a metal (other than a β hydrogen's), within a second, which may only thin it, and the precursor then has no rate. Nor has it where a form that wouldn't last crosses such a top, or loses one of two fragments other than H, sooner than it returns to the gas. Otherwise, where no form stays the surface is taken to be clean, though a few molecules may still break there, and where only another form does, whose layer wasn't calculated, the precursor has no rate. A layer is full by our own cut-off on what a further molecule gains, and a missing molecule's site is as it was before the inhibitor came. Further bonds, cross-links and reactions of a molecule's leftover ligands are left out, and only a few sorts of loss were searched. A form that has given off a by-product is assumed not to return, though on a hydroxylated oxide it might, by taking a neighbouring OH's proton.", "the_inhibitor's_fate": {"Mo(110)": {"note": "These leave out its decomposition, which has no calculated rate.", "r²SCAN+rVV10": ["stays but may not fill its layer", "stays but may not fill its layer", "stays but may not fill its layer"], "rev-vdW-DF2": ["stays but may not fill its layer", "stays but may not fill its layer", "stays but may not fill its layer"], "optB88-vdW": ["stays but may not fill its layer", "stays but may not fill its layer", "stays but may not fill its layer"]}, "SiO₂": {"r²SCAN+rVV10": ["reacts too slowly to stay", "reacts too slowly to stay", "reacts too slowly to stay"], "rev-vdW-DF2": ["reacts too slowly to stay", "reacts too slowly to stay", "reacts too slowly to stay"], "optB88-vdW": ["reacts too slowly to stay", "reacts too slowly to stay", "reacts too slowly to stay"], "HSE06-D3(BJ)": ["reacts too slowly to stay", "reacts too slowly to stay", "reacts too slowly to stay"], "ωB97M-V": ["reacts too slowly to stay", "reacts too slowly to stay", "reacts too slowly to stay"]}}, "log10_of_the_precursor's_uptake_on_Mo(110)_over_that_on_SiO₂": {"without the inhibitor": {"r²SCAN+rVV10": [1.0, 1.8, 2.2], "rev-vdW-DF2": [2.0, 2.5, 2.8], "optB88-vdW": [0.0, 0.4, 1.0], "spread": [2.0, 2.1, 1.8]}}, "at_400_C": {"the inhibitor": "By r²SCAN+rVV10, on Mo(110) the inhibitor stays but may not fill its layer, and on SiO₂ it reacts too slowly to stay. On Mo(110) the full layer's free energy is about 0.8 eV a cell above that of 5 of its 7 molecules, with its by-product at 0.1 Pa, so it may not fill. On Mo(110) no rate is given for the layer's loss by heat or H₂. On SiO₂ the inhibitor's own barrier is rough, as its top is no saddle. The film's own surface is like Mo(110), so in this model further doses of the inhibitor would fare on the film as they do there.", "without the inhibitor": "By r²SCAN+rVV10, on Mo(110) the precursor binds by 6.8 eV and stays, and is assumed to be taken up at every collision, which is an upper limit, as any barrier on its way in is left out. On SiO₂ the precursor is taken up by reacting (O–H* + MoCl₅ → O–MoCl₄* + HCl), at about 10^2 s⁻¹. On SiO₂ that reaction may have an easier way than the one that is given, so the rate may be too low. Its calculated uptake is at least tenfold faster on Mo(110) by r²SCAN+rVV10 and rev-vdW-DF2, but within tenfold on the two by optB88-vdW. It's over 1 s⁻¹ on both by all 3 methods."}}, "run_times": {"about": "Measured hours of all the calculations that this pair draws on, most of which other records share. A card is a GPU.", "programs": ["dft", "dft", "PET-MAD-S 1.6.0", "simple-dftd3 1.7"], "r²SCAN+rVV10": {"core_hours": 1431.28, "card_hours": 0.51}, "rev-vdW-DF2": {"core_hours": 169.2}, "optB88-vdW": {"core_hours": 170.83}, "HSE06-D3(BJ)": {"core_hours": 10.84, "card_hours": 0.11}, "ωB97M-V": {"core_hours": 13.63, "card_hours": 0.1}, "searches, and other runs": {"core_hours": 336.63, "card_hours": 0.21}}}